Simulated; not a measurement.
{"formula": "Sc3In3ZrSe8", "space_group": "R-3m", "property": "relaxed structure and formation energy", "method": {"name": "r²SCAN+rVV10", "program": "dft", "known_error": "On compounds with a large volume per atom in our tests, it missed measured formation enthalpies by 0.06 eV per atom and volumes by 1.7% on average. Its competing phases and elements may have used any of our builds. Put on one zero, their energies agreed within 0.13 meV per atom in nine of ten, but about one magnetic run in fifty ended in another state."}, "notes": ["A learned potential took the relaxation's first steps, and DFT finished it. No distortion of lower symmetry was looked for, except any that an order of spins or orbitals brings, so the crystal may be unstable against one.", "The hull is built from a list of measured and predicted phases of these elements, in the same method. Most of those were relaxed by a learned potential and then loosely by DFT, which in a few left the potential's cell as it was.", "In our tests the cohesive energies of 22 transition metals missed by 0.4 eV per atom on average, and a compound carries its elements' errors in proportion.", "A label such as Se1 counts that element's sites, in the structure's order.", "Our list of phases has no other structure of this formula, so none was compared."], "caution": "Some of these results are doubtful; see the notes after them.", "structure": {"cell": {"a": 7.719, "c": 22.773}, "sites": [["Sc", "9d", 0.5, 0, 0.5], ["In", "9e", 0.5, 0, 0], ["Zr", "3b", 0, 0, 0.5], ["Se", "6c", 0, 0, 0.2335], ["Se", "18h", 0.1662, 0.8338, 0.568]], "relaxed_in": "r²SCAN+rVV10", "before_relaxation": {"source": "a calculated one from the Alexandria database", "space_group": "R-3m", "cell": {"a": 7.784, "c": 23.114}, "sites": [["Sc", "9d", 0.5, 0, 0.5], ["In", "9e", 0.5, 0, 0], ["Zr", "3b", 0, 0, 0.5], ["Se", "6c", 0, 0, 0.233], ["Se", "18h", 0.1662, 0.8338, 0.5674]]}}, "values": {"formation_energy_eV_per_atom": -1.407, "energy_above_hull_meV_per_atom": 26, "cohesive_energy_eV_per_atom": 4.62, "band_gap_eV": 0.0, "states_at_fermi_level_per_eV_per_atom": 0.02, "unenhanced_sommerfeld_coefficient_mJ_per_K2_per_mol_of_atoms": 0.05, "density_g_per_cm3": 5.1, "volume_Å3_per_atom": 26.11, "magnetic_order": "none", "dimensions_of_bonding": 3, "is_polar": false, "nearest_neighbours_Å": {"Sc–Se": 2.7, "Zr–Se": 2.71, "In–Se": 3.16}, "neighbours": {"Sc": "6 Se (2 at 2.70 and 4 at 2.72 Å) [ScSe₆ octahedron]", "In": "6 Se (4 at 3.16 and 2 at 3.18 Å)", "Zr": "6 Se at 2.71 Å [ZrSe₆ octahedron]", "Se1": "3 Sc at 2.70 Å and 3 In at 3.18 Å", "Se2": "1 Zr at 2.71 Å, 2 Sc at 2.72 Å and 2 In at 3.16 Å"}, "shortest_distances_of_other_pairs_Å": {"Sc–Sc": 3.86, "Sc–Zr": 3.86, "In–In": 3.86}, "lowest_mixture_of_other_formulas": [{"formula": "Sc2Se3", "space_group": "Fddd", "share_of_atoms": 0.5, "formation_energy_eV_per_atom": -1.976, "structure_is_from": "the Materials Project"}, {"formula": "InSe", "space_group": "R3m", "share_of_atoms": 0.2, "formation_energy_eV_per_atom": -0.654, "structure_is_from": "the Materials Project"}, {"formula": "ZrSe2", "space_group": "P-3m1", "share_of_atoms": 0.2, "formation_energy_eV_per_atom": -1.57, "structure_is_from": "the Materials Project"}, {"formula": "In", "share_of_atoms": 0.1}], "energy_above_that_mixture_meV_per_atom": 26}, "notes_on_the_results": {"notes": ["The states at the Fermi level are averaged over about 0.1 eV. Its bands overlap so little that this average may be what gives it most of them, so they and the Sommerfeld coefficient are only rough.", "Through its 6 Se, Sc shares edges with 4 Sc, 4 In and 2 Zr, and corners with 6 In. Through its 6 Se, In shares edges with 4 Sc, 4 In and 2 Zr, and corners with 6 Sc. Through its 6 Se, Zr shares edges with 6 Sc and 6 In.", "The formation energy is relative to hcp Sc (ferromagnetic in r²SCAN+rVV10, unlike the real metal; the moments lower that metal by about 40 meV per Sc atom), fcc In, ω-Zr (lower in r²SCAN+rVV10 than its usual form) and trigonal Se.", "No lower state came from starting with parallel spins.", "Any gap is under 0.05 eV, as the valence and conduction bands touch or nearly do.", "Its bands, in r²SCAN+rVV10, touch or overlap only slightly, and that functional can close a real gap."]}, "run_times": {"relaxation_and_ground_state": ["The learned potential PET-MAD, first guess at the structure, which DFT may not use (15 atoms): 11 s on 4 vCPUs (AMD EPYC).", "r²SCAN+rVV10 single point, 2 runs (15 atoms): 11 s (108 k-points, light settings) and 15 s (25 k-points, spin-polarised) on 4 vCPUs (AMD EPYC).", "r²SCAN+rVV10 single point, 2 runs (15 atoms, 108 k-points, spin-polarised, light settings): 7 to 10 s each on 16 vCPUs (AMD EPYC).", "r²SCAN+rVV10 relaxation, 3 runs (15 atoms): from 13 s (245 k-points, 3 steps) to 16 s (4×4×4 k-mesh, 6 steps) on 16 vCPUs (AMD EPYC), summing to 43 s.", "r²SCAN+rVV10 single point with band energies, 3 runs (15 atoms, 4×4×4 k-mesh): from 8 s (bands at 17 k-points) to 25 s (bands at 249 k-points) on 16 vCPUs (AMD EPYC), summing to 43 s.", "r²SCAN+rVV10 single point with band energies (15 atoms, 4×4×4 k-mesh, bands at 7 k-points): 19 s on 4 vCPUs (AMD EPYC).", "Together these used 31 vCPU-minutes."]}}